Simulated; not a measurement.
{"property": "XPS core-level shifts at a defect", "host": "silicon", "formula": "Si", "space_group": "Fd-3m", "defect": "Ge on a site of Si next to N on a site of Si", "symbol": "Ge_Si–N_Si(+1)", "charge": 1, "series": ["Core-level shifts of N in silicon", "Core-level shifts of the host's atoms around a guest on a site of Si next to N on a site of Si in silicon"], "method": "Every value is calculated by DFT, and not measured, in the plane-wave PAW program VASP 6.6.1. The cell has 216 sites, on a lattice from r²SCAN in our DFT code, with one mean-value k-point, a cutoff of 410 eV, a finer grid for the density than usual and the PAW files Ge_d_GW, N and Si_GW. The start is the lowest state of this charge in an earlier search of many sites, shapes and spins, in r²SCAN and HSE06. Its relaxation is in the meta-GGA r²SCAN, as a closed shell. That state's bonds, charges and core levels are used to choose at most three atoms, within 5.5 Å of the defect. On that structure, r²SCAN, the screened hybrid HSE06 and the GGA PBEsol give each one's binding energy as the difference of two total energies (ΔSCF), without and with a whole core hole. Its electron leaves the cell, the valence electrons relax, and the atoms and the other core electrons are held. The hole has no spin, and there is no spin–orbit coupling. Such an energy holds a constant of the PAW file, so only its shift is given, from a reference in the same supercell. Our own code aligns each cell with the perfect one by its far atoms' core levels, and takes out the potential of a charged defect's images, as Kumagai and Oba's point charges (Phys. Rev. B 89, 195205) in the crystal's calculated static permittivity. The warm-ups start from neutral atoms' density, which in a charged cell draws a harmless warning from VASP's mixer (BRMIX).", "definitions": "A positive shift is to a higher binding energy. It's that between two peaks of one sample, with one Fermi level, in the limit of few defects. A defect that moves the Fermi level also moves all the peaks together, which isn't counted. A charged defect's own potential is counted, with no screening by free carriers or by a nearby defect of the other sign. The initial-state part is from the Kohn–Sham core level in the ground state, and the screening part is the rest, which is negative where the electrons screen the hole better than at the reference. The final state is the one that an SCF with a closed shell reached, and there are no satellites, widths or intensities. Few atoms lie beside a dilute defect, so a shift doesn't show that its peak could be seen. A small v is a vacancy.", "lab_check": "This method missed its lab check, whose mark was a mean miss of 25%. On 36 shifts of a host's atom with one or two known bonds changed, r²SCAN's mean miss was 0.63 eV, or 56% of the measured shifts' mean size (59% in HSE06 and 52% in PBEsol). Of the 34 that were measured at 0.3 eV or more, it gave 33 the right sign and 1 almost no shift, but it gave the smaller shift of Si–H in silicon the wrong sign. All are lines of O, C, Si, Ge or As, so no metal's line was checked, and none was measured at a lone defect in a bulk crystal. They are of the same bond at a surface, at an interface or in a film, where its strain, screening and charge differ. Our shift was too large in 13 of the 14 where our defect was charged (mostly O–H), and too small in 15 of the 22 where it was neutral. On 6 shifts between two forms of a guest, mostly in heavily doped or implanted samples, r²SCAN's mean miss was 2.55 eV (89%), with every sign right. Most of that miss is from two shifts in SiO₂ between forms of opposite charge, which it made about 2.5 times too large.", "known_error": "In our tests in r²SCAN, a cell about twice as large moved 35 shifts at 16 charged defects by a mean 0.02 eV (1.5% of their mean size) and at most 0.08, and 12 shifts at 6 neutral ones by a mean 0.04 eV (6%) and at most 0.15, at a deep defect in silicon. A cutoff of 600 eV with harder PAW files for the light elements moved 20 shifts by a mean 0.01 eV (0.7%). Like atoms' core levels in the perfect cells differ by up to 0.04 eV, and mostly by under 0.01, so a shift of under 0.1 eV means little. Searching 61 defects again, with three times the random moves, found a lower state at 7 of their 183 stable charges (4%).", "notes": ["With one k-point, atoms that should be alike beside a deep defect in silicon can differ in their places and shifts, and the most shifted of them is the one given. ", "In our tests on a few gas molecules, the frozen core of this PAW file for Si made Si 2p shifts about 10% larger than all-electron ΔSCF's in PySCF with bonds to F or Cl, and about 20% with bonds to O."], "lines": [{"line": "Ge 2p", "atom": "Ge1", "which": "the defect's own Ge", "neighbours_in_r²SCAN": "1 N at 2.34 Å and 3 Si at 2.43 Å", "against": "the line of Ge_Si(0) in the same crystal", "no_value": {"r²SCAN": "With the core hole, the far atoms feel about half of the usual charge or less, by a rough test of ours. So unless a filled defect level is only polarised, the valence band may have given the defect much of an electron, leaving a hole spread over the cell, whose energy this cell can't give."}}, {"line": "N 1s", "atom": "N2", "which": "the defect's own N", "neighbours_in_r²SCAN": "3 Si at 1.97 Å and 1 Ge at 2.34 Å", "against": "the line of N_Si(-1) in the same crystal", "note": "With the hole the lowest empty level lies only 0.09 eV in r²SCAN above the highest filled one, at this k-point, and the far atoms feel only part of the charge that they do of a hole in the perfect crystal (51% in r²SCAN). So some charge may have fallen towards that hole, or another final state may lie close by, and this shift is less sure.", "shift_eV": {"r²SCAN": 1.76, "HSE06": 1.88}, "no_value": {"PBEsol": "With the core hole, the far atoms feel about half of the usual charge or less, by a rough test of ours. So unless a filled defect level is only polarised, the valence band may have given the defect much of an electron, leaving a hole spread over the cell, whose energy this cell can't give."}, "agreement_between_methods": "The two methods agree on the sign. They span 0.12 eV, or 7% of their mean size.", "parts_in_r²SCAN_eV": {"initial_state": 2.21, "screening": -0.45}, "alignment_and_images_included_in_r²SCAN_eV": 0.41, "reference_sites_in_r²SCAN": [{"neighbours": "3 Si at 1.83 Å"}]}, {"line": "Si 2p", "atom": "Si3", "which": "the Si whose bonds the defect changes most, or one of several such, which is on or near a site of its own, 2.0 Å from the nearest part of the defect", "neighbours_in_r²SCAN": "1 N at 1.97 Å and 3 Si at 2.40 to 2.42 Å", "against": "the line of Si in the perfect crystal", "note": "With the hole the lowest empty level lies only 0.09 eV in PBEsol above the highest filled one, at this k-point. So some charge may have fallen towards that hole, or another final state may lie close by, and this shift is less sure.", "shift_eV": {"r²SCAN": 1.39, "HSE06": 1.45, "PBEsol": 1.27}, "agreement_between_methods": "The three methods agree on the sign. They span 0.18 eV, or 13% of their mean size.", "parts_in_r²SCAN_eV": {"initial_state": 1.39, "screening": 0.0}, "alignment_and_images_included_in_r²SCAN_eV": 0.16, "reference_sites_in_r²SCAN": [{"neighbours": "4 Si at 2.36 Å"}]}], "structure_in_r²SCAN": {"shape": "One Ge lies on a 4-fold site of Si, with 1 N at 2.34 Å and 3 Si at 2.43 Å. One N lies on a 4-fold site of Si, with 3 Si at 1.97 Å and 1 Ge at 2.34 Å. Those two atoms are 2.34 Å apart.", "largest_force_eV_per_Å": 0.02, "triplet_above_the_closed_shell_at_this_structure_and_k_point_eV": 0.64, "nearest_and_most_shifted_atoms": {"columns": "atom, x, y and z (Å from the defect's middle), and initial-state shift (eV; Ge 2p, N 1s and Si 2p) from its own site in the perfect crystal, or for one of the defect's own atoms from its reference", "rows": ["Ge1 0.673 -0.676 0.676 +1.13", "N2 -0.673 0.676 -0.676 +2.21", "Si3 -1.771 1.772 0.533 +1.39", "Si4 -1.771 -0.533 -1.772 +1.39", "Si5 0.536 1.775 -1.774 +1.36", "Si6 2.114 -2.112 -0.654 +0.45", "Si7 2.114 0.654 2.112 +0.45", "Si8 -0.656 -2.114 2.115 +0.45", "Si9 -0.624 3.259 -3.258 +0.30", "Si10 -3.257 0.626 -3.258 +0.30", "Si11 -3.257 3.258 -0.626 +0.30", "Si12 2.037 0.575 -3.237 +0.38", "Si13 -0.573 -2.036 -3.236 +0.38", "Si14 2.037 3.238 -0.575 +0.38", "Si15 -0.573 3.237 2.036 +0.38", "Si16 -3.237 -2.037 -0.574 +0.37"]}, "references": {"Ge_Si(0)": "One Ge lies on a 4-fold site of Si, with 4 Si at 2.39 to 2.40 Å.", "N_Si(-1)": "One N lies 0.76 Å from a 4-fold site of Si, with 3 Si at 1.83 Å."}, "primitive_cell_Å": ["0.0000 2.7221 -2.7221", "-2.7221 -2.7221 0.0000", "0.0000 2.7221 2.7221"], "supercell_matrix": [[-3, -6, -3], [-3, 0, 3], [-3, 0, -3]], "nearest_image_Å": 16.3}, "run_times": ["r²SCAN relaxation in VASP, with core levels and a triplet's single point, 3 runs (216 atoms): 1,030 to 1,977 s each on 16 vCPUs (AMD EPYC).", "r²SCAN relaxation of the perfect cell in VASP, with core levels (216 atoms): 643 s on 16 vCPUs (AMD EPYC).", "r²SCAN single point in VASP, and its Bader charges in critic2 (216 atoms): 1,472 s on 16 vCPUs (AMD EPYC).", "r²SCAN single points without a core hole and with each, in VASP, from a semilocal warm-up, 4 runs (216 atoms): 648 to 5,026 s each on 16 vCPUs (AMD EPYC, Intel Xeon).", "HSE06 single point without a core hole, in VASP, from a semilocal warm-up, 3 runs (216 atoms): 1,165 to 2,253 s each on 16 vCPUs (AMD EPYC, Intel Xeon).", "HSE06 single point with a core hole, in VASP, from a semilocal warm-up, 4 runs (216 atoms): 1,392 to 2,383 s each on 16 vCPUs (AMD EPYC).", "PBEsol single points without a core hole and with each, in VASP, from a semilocal warm-up, 3 runs (216 atoms): 422 to 1,043 s each on 16 vCPUs (AMD EPYC).", "PBEsol single point without a core hole, in VASP, from a semilocal warm-up (216 atoms): 143 s on 16 vCPUs (Intel Xeon)."]}